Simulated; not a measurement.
{"formula": "CaEuAuBi", "space_group": "F-43m", "property": "magnetic ground state among collinear orders", "method": {"name": "r²SCAN+rVV10", "program": "dft", "known_error": "On compounds whose moments are Eu's in our tests, it told rightly whether a magnet has a net moment or is an antiferromagnet in 40 of 65, gave a net moment to 25 of the 51 antiferromagnets, and gave moments to all 6 that have no magnetic order. Its competing phases and elements may have used any of our builds. Put on one zero, their energies agreed within 0.13 meV per atom in nine of ten, but about one magnetic run in fifty ended in another state."}, "notes": ["The moments are spins alone, and a site's is that within a sphere whose radius is about 0.4 of its atom's shortest bond.", "The values with spin–orbit coupling rest on a further run, with no atom moved and the spins started along c. All the others leave it out.", "The polarisation is averaged over about 0.1 eV.", "r²SCAN can make the volume of a compound of divalent Eu 5% too small."], "caution": "Some of these results are doubtful; see the notes after them.", "values": {"magnetic_order": "ferromagnetic", "kind_of_order_is_decided_in_this_method": true, "net_moment_μB_per_formula_unit": 7.0, "magnetisation_T": 0.74, "site_moments_μB": {"Eu": 6.88, "Bi": -0.06}, "spin_polarisation_at_fermi_level_percent": 99, "whole_band_gap_of_the_insulating_spin_eV": 0.52, "with_spin_orbit": {"sizes_of_spin_moments_μB": {"Eu": 6.84}, "net_spin_moment_μB_per_formula_unit": 6.99}, "without_it_on_the_same_k_points": {"sizes_of_spin_moments_μB": {"Eu": 6.88}, "net_spin_moment_μB_per_formula_unit": 7.0}, "list_of_orders": [{"order": "parallel spins", "energy_meV_per_magnetic_atom": 0}, {"order": "spins opposed in 2/3 of the Eu–Eu pairs at 5.39 Å", "energy_meV_per_magnetic_atom": 7.0}, {"order": "spins opposed in 7/12 of the Eu–Eu pairs at 5.39 Å", "energy_meV_per_magnetic_atom": 9.4}, {"order": "spins opposed in half of the Eu–Eu pairs at 5.39 Å", "energy_meV_per_magnetic_atom": 11.2}]}, "structure": {"cell": {"a": 7.625}, "sites": [["Ca", "4a", 0, 0, 0], ["Eu", "4b", 0.5, 0.5, 0.5], ["Au", "4c", 0.25, 0.25, 0.25], ["Bi", "4d", 0.75, 0.75, 0.75]], "relaxed_in": "r²SCAN+rVV10", "starting_structure": "a calculated one from the Open Quantum Materials Database"}, "ground_state": {"method": "r²SCAN+rVV10", "program": "dft", "energy_above_hull_meV_per_atom": 44}, "notes_on_the_results": {"notes": ["By their coarse meshes of k-points, the list's energies can be several meV off.", "This is the lowest state found from four collinear starts. The list's distances and energies, per Eu, are from rougher runs with fewer k-points, on the structure relaxed from parallel spins. With the full k-points, and relaxed only where that promised a gain, the best other state lies 9.4 meV per Eu higher.", "It is a half-metal, with its gap in the minority spin. r²SCAN puts europium's filled 4f states too high, which often closes a gap, and then makes its magnetic order and spin polarisation unreliable. In that functional the crystal's electrons nearly fill whole bands, so the real one may well be a semiconductor.", "Spin–orbit coupling takes the ground state's density of states at the Fermi level from 0.06 to 0.09 per eV per atom.", "r²SCAN+rVV10 can choose the wrong magnetic order in a metal."]}}